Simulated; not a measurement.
{"subject": "Segregation of S in place of Co to the coincidence interface of Si-terminated CoSi2(111) with β-Si3N4(0001)", "series": ["Guests in place of Co at the coincidence interface of Si-terminated CoSi2(111) with β-Si3N4(0001), in which the guest changes", "S in place of Co at the interfaces of CoSi2 (fluorite), in which the other material or the faces that meet changes"], "method": "Plane-wave PAW r²SCAN, at a cutoff of 510 eV, with no spin–orbit coupling, zero-point energy or entropy. The periodic cell has 116 sites and one guest for every 0.49 nm² of the interface, 7.5 Å from its images. Its size is fixed, and its second interface, whose atoms are held, is 15.3 Å away across the CoSi2. The learned potential PET-MAD proposed forms at the interface from 24 starts. r²SCAN relaxed 2 of those forms, mostly the likeliest to be lowest. The perfect crystal, in a cell of 96 sites, was searched likewise. Throughout, the perfect crystal included, the guest replaces one Co atom. It may prefer another sort of site, which isn't compared here. A guest beside a vacancy wasn't tried, and a large one may lie lower there. Nor was it tried on the sites of the Si3N4 or inside that, where it may lie lower. Relaxations ran to 0.015 eV/Å, looser than the program's default, on 6 k-points with a Gaussian smearing of 0.25 eV. Each energy is a single point on 42 k-points, at a smearing of 0.15 eV, with a search for lower electronic states, extrapolated to no smearing. In those the program solves a few k-points and interpolates to the rest, which isn't its default, and the search's trials take a coarser mesh. The other cells' meshes are about as dense. The other methods are such single points on r²SCAN's lowest structures, scaled to their own volume of CoSi2: PBEsol (480 eV, lengths × 0.9993) and RPBE (480 eV, lengths × 1.0144). Neighbours are an element's atoms up to 1.25 times as far as its nearest. A segregation energy is a form's energy less that of the guest's lowest form in the perfect crystal, so a negative one means that the interface binds it. Whether the guest would dissolve or precipitate isn't tested.", "known_errors": "In our tests on 6 cases at interfaces, twice the area moved the lowest segregation energy by 0.04 eV on average (8% of the mean size, and at most 0.11 eV), and the change in the work of separation by 0.07 eV on average (8% of the mean size, and at most 0.18 eV). Harder searches on other potentials found a form over 0.05 eV lower, in the bulk or at the interface, in none of 20 random cases, and on the faces in 4 of 20. None of those tests had a compound wire or SiO2. ", "lab_check": "Too few measurements could be compared to pass or fail our segregation energies at interfaces. Against the only one, a loosely measured enthalpy at Al's interface with Al₂O₃, r²SCAN bound the guest too weakly, by 57% of the measured size.", "clean_interface": {"method": "r²SCAN", "surface_cells_of_wire_and_partner": [4, 1], "angle_between_their_shortest_lattice_vectors_deg": 0.0, "wire_strain_percent": 0, "partner_principal_strains_percent": [-1.2, -1.2], "wire_thickness_A": 15.3, "partner_thickness_A": 11.9, "wire_atoms_in_a_full_layer": 12, "wire_atoms_added_at_the_interface": 0, "wires_outer_layers": [{"atoms": 12, "spacing_from_the_partners_first_layer_A": 2.38}], "pairs_across_the_interface": {"Co-N": {"shortest_A": 2.93}, "Co-Si": {"shortest_A": 2.3, "within_2.84_A": {"pairs_per_nm2": 6.1, "mean_A": 2.3}}, "Si-N": {"shortest_A": 1.77, "within_2.18_A": {"pairs_per_nm2": 8.2, "mean_A": 1.8}}, "Si-Si": {"shortest_A": 2.6, "within_2.66_A": {"pairs_per_nm2": 6.1, "mean_A": 2.6}}}, "a_layer_of_the_wire": "It has 3 planes, over which its values are means. The outermost plane is 1.64 Å from the partner's first layer.", "work_of_separation_J_m2": 3.08, "work_of_parting_one_layer_within_the_wire_J_m2": 3.13, "found_by": "learned potentials' searches over translations and the number of the wire's formula units, with the lowest forms relaxed in r²SCAN. The orientation and termination were chosen, and the interface was kept sharp."}, "doubts": ["Some of these results are doubtful; see the notes after them."], "in_the_perfect_crystal": [{"form": "in place of Co", "r²SCAN": {"site_without_the_guest": {"neighbours": "8 Si at a mean 2.30 Å", "Voronoi_volume_A3": 10.6}, "guest_to_neighbours_A": {"Si": [2.51, 2.51, 2.51, 2.51, 2.51, 2.51, 2.51, 2.51]}, "guest_Voronoi_volume_A3": 13.7, "largest_move_of_the_host_A": 0.21, "guest_Bader_charge_e": -1.42}}], "at_the_interface": [{"form": "in place of Co, 1.7 Å from the plane (the roomiest site)", "such_places_per_nm2": 2.04, "r²SCAN": {"site_without_the_guest": {"neighbours": "7 Si at a mean 2.32 Å", "Voronoi_volume_A3": 12.5}, "guest_off_that_site_A": 0.51, "guest_to_neighbours_A": {"Si": [2.38, 2.38, 2.39, 2.62, 2.63, 2.64, 2.95], "N": [3.15, 3.15, 3.16, 3.49]}, "guest_Voronoi_volume_A3": 15.7, "largest_move_of_the_host_A": 0.19, "guest_Bader_charge_e": -1.29, "segregation_energy_eV": -0.79}}, {"form": "in place of Co, 1.5 Å from the plane (the tightest site)", "such_places_per_nm2": 6.13, "r²SCAN": {"site_without_the_guest": {"neighbours": "8 Si at a mean 2.31 Å and 2 N at a mean 3.04 Å", "Voronoi_volume_A3": 10.7}, "guest_off_that_site_A": 0.56, "guest_to_neighbours_A": {"Si": [2.31, 2.32, 2.47, 2.47, 2.52, 2.59, 2.7], "N": [2.94, 3.08]}, "guest_Voronoi_volume_A3": 13.9, "largest_move_of_the_host_A": 0.58, "guest_Bader_charge_e": -1.51, "segregation_energy_eV": 0.01}}], "lowest_form": {"segregation_energy_eV": {"r²SCAN": -0.79, "PBEsol": -0.71, "RPBE": -0.7}, "agreement": "The methods agree on the sign. In r²SCAN, PBEsol and RPBE the interface binds the guest. They span 0.09 eV, or 11% of the largest."}, "cohesion": {"method": "The cell is parted between its two materials by 13 Å of vacuum, with a dipole correction, and relaxed. The change in the work of separation is the guest's energy on the faces less that in its lowest form at the interface (Rice and Wang's measure), so a positive one strengthens it and a negative one embrittles it. This is ideal brittle parting, with no plasticity, and it matters only as far as the guest gathers there. r²SCAN relaxed 1 of the potential's forms on the faces. The two materials stay joined at the cell's second interface.", "lab_check": "This sort missed its lab check, of the sign of a guest's effect on adhesion. With the guest in the lowest form that counted on either face, r²SCAN (in some cases r²SCAN+rVV10) had the right sign in 12 of 13 cases where it lowers a measured adhesion, and in 6 of 11 where it raises one (3 of 11 before we found values on oxides' faces unsound, and stopped counting them). With the guest kept on the wire's face those were 9 of 13 and 9 of 11. Most of the measurements are loose, and a bare face can be far more reactive than a real one.", "doubts": ["Some of these results are doubtful; see the notes after them."], "with_the_guest_on_the_face_of_the_wire": {"form": "1.2 Å beyond the outermost plane of the face of CoSi2, with one Co site left empty 1.8 Å away", "r²SCAN": {"site_without_the_guest": {"neighbours": "7 Si at a mean 2.29 Å"}, "guest_off_that_site_A": 1.82, "guest_to_neighbours_A": {"Si": [2.39, 2.39, 2.39]}, "largest_move_of_the_host_A": 0.09, "guest_Bader_charge_e": -1.11, "change_in_work_function_eV": -0.08, "segregation_energy_eV": -1.8}, "change_in_work_of_separation_eV_per_guest": {"r²SCAN": -1.0, "PBEsol": -0.91, "RPBE": -1.0}, "at_this_coverage": {"r²SCAN": {"J_m2": -0.33, "percent_of_the_clean_work": -10.6}}, "agreement": "The methods agree on the sign. In r²SCAN, PBEsol and RPBE it lowers the work of this parting, which may not be the easiest. They span 0.09 eV, or 9% of the largest."}, "with_the_guest_on_the_face_of_the_other_material": "No form there counted, so there's no value, though that parting may be the easier one.", "notes_on_the_results": {"doubts": ["So its faces are metastable, and the value of a guest that disturbs them is unsure by up to about 0.8 eV."]}}, "structure": {"about": "The lowest form at the interface, relaxed in r²SCAN, in Å, from the guest outwards. The interface is normal to z.", "cell": [[7.517, 0.0, 0.0], [-3.759, 6.51, 0.0], [3.759, -2.17, 27.273]], "atoms": "S 0.00 0.00 0.00; Si 2.11 -0.98 0.47; Si -0.22 2.32 0.46; Si -1.92 -1.35 0.46; Si 2.07 1.01 -1.24; Si -0.17 -2.31 -1.24; Si -1.93 1.30 -1.24; Si -0.01 0.00 -2.95; N 2.34 -0.31 2.08; N -0.92 2.19 2.07; N -1.45 -1.88 2.07; N -0.01 0.00 3.49; Co 1.73 3.03 -0.32; Co 1.75 -3.02 -0.32; Co -3.50 -0.01 -0.32; Si 1.53 -0.71 3.51; Si -0.16 1.69 3.51; Si -1.40 -0.98 3.51; Co 1.89 1.01 -3.42; Co -0.08 -2.15 -3.42; Co -1.84 1.14 -3.42; Si 2.10 2.93 1.96; Si 1.47 -3.29 1.96; Si -3.60 0.37 1.96; Si -3.77 2.17 0.12; N 1.39 2.40 3.46; N 1.36 -2.42 3.46; N -2.79 0.02 3.46; Si 3.75 -2.17 -1.22; Si -3.68 -0.04 -2.73; Si -1.90 3.35 -2.73; N -3.77 2.17 1.97; Si 1.87 -1.13 -4.30; Si 0.03 2.19 -4.30; Si -1.93 -1.07 -4.30; N 2.38 -0.25 4.94; N -0.99 2.19 4.94; N -1.41 -1.94 4.94; Co 3.75 -2.17 -3.49; Si -3.77 2.17 -4.23; Si 2.18 2.86 4.93; Si 1.37 -3.33 4.93; Si 1.87 1.07 -5.77; Si -0.03 -2.17 -5.78; Si -1.89 1.09 -5.77; Si 3.94 0.47 4.93; N -0.01 0.00 6.40; N -3.77 2.17 4.91; Si 1.56 -0.68 6.41; Si -0.21 1.70 6.41; Si -1.38 -1.03 6.41; Co 1.85 -1.09 -6.56; Co -0.01 2.16 -6.56; Co -1.89 -1.08 -6.56; N 1.36 2.40 6.38; N 1.38 -2.39 6.38; N -2.78 -0.02 6.38; Si -5.73 3.20 -2.73; Si 3.74 -2.17 -5.80; Si -0.02 0.00 -7.32; Co -3.77 2.17 -6.51; N 2.38 -0.23 7.86; N -1.00 2.18 7.86; Si -1.90 3.25 -7.31; N -1.41 -1.95 7.86; Si -3.77 0.00 -7.31; Si 1.36 -3.32 7.84; Si 3.95 0.47 7.84; N -3.77 2.17 7.83; Si 1.88 -1.06 -8.84; Si -0.04 2.17 -8.84; Si -1.88 -1.11 -8.84; N -0.01 0.00 9.33; Si 1.55 -0.69 9.32; Si -0.20 1.70 9.32; Si -1.39 -1.01 9.32; Co -0.01 0.00 -9.62; N 1.36 2.41 9.30; N 1.39 -2.40 9.30; N -2.79 -0.02 9.30; Si -5.65 3.25 -7.31; Si -3.77 2.17 -8.82; Co -3.72 0.01 -9.61; Co -1.93 3.29 -9.61; Si 5.93 -3.66 7.84; Si 1.88 1.03 -10.38; Si -1.86 1.12 -10.37; Si -0.07 -2.16 -10.38; N 2.35 -0.24 10.78; N -0.99 2.16 10.78; N -1.40 -1.93 10.78; Si 3.74 -2.17 -10.29; Si 1.37 -3.36 10.74; Si 3.90 0.48 10.74; N -3.77 2.17 10.74; Co -5.67 3.20 -9.61; Si -0.01 0.00 -11.96; N -0.01 0.00 12.30; Si -3.60 0.00 -11.86; Si 1.64 -0.77 12.30; Si -0.18 1.81 12.30; Si -1.50 -1.05 12.30; Si -1.98 3.40 -11.86; N 1.40 -2.46 12.18; Si 5.96 -3.63 10.74; Co 1.98 0.84 -12.71; Co -0.28 -2.15 -12.71; Co -1.74 1.31 -12.71; N 4.67 0.00 12.18; Co 3.74 -2.17 -12.54; Si -5.73 3.10 -11.86; Si 1.77 -1.26 -13.47; Si 0.18 2.17 -13.47; Si -1.99 -0.92 -13.47; Si -3.77 2.17 -13.11; N 5.17 -4.06 12.18"}, "notes_on_the_results": {"doubts": ["This cell is only 7.5 Å wide, so its energies depend on the coverage. "]}, "run_times": ["relaxations with the learned potential PET-MAD, which propose the guest's sites, 3 runs (96 to 116 atoms): 64 to 368 s each on 16 vCPUs (AMD EPYC, Intel Xeon).", "r²SCAN relaxation, 10 runs (96 to 116 atoms): 70 to 442 s each on 8 vCPUs (AMD EPYC, Intel Xeon).", "r²SCAN single point, with a search for lower electronic states, in the DFT code, 5 runs (96 to 116 atoms): 462 to 968 s each on 8 vCPUs (AMD EPYC).", "PBEsol stresses of the perfect crystal, for its lattice, in the DFT code (3 atoms): 6 s on 16 vCPUs (AMD EPYC).", "PBEsol single point, with a search for lower electronic states, in the DFT code, 5 runs (96 to 116 atoms): 275 to 503 s each on 8 vCPUs (AMD EPYC).", "RPBE stresses of the perfect crystal, for its lattice, in the DFT code (3 atoms): 6 s on 16 vCPUs (AMD EPYC).", "RPBE single point, with a search for lower electronic states, in the DFT code, 5 runs (96 to 116 atoms): 225 to 595 s each on 8 vCPUs (AMD EPYC, Intel Xeon).", "r²SCAN single point, with a search for lower electronic states, in the DFT code (116 atoms): 40 s on one H200.", "r²SCAN single point, with a search for lower electronic states, in the DFT code (116 atoms): 524 s on 16 vCPUs (AMD EPYC).", "PBEsol single point, with a search for lower electronic states, in the DFT code (116 atoms): 23 s on one H200.", "RPBE single point, with a search for lower electronic states, in the DFT code (116 atoms): 22 s on one H200."]}